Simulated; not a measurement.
{"formula": "SrMg2Ni2", "space_group": "I4/mmm", "property": "plasma frequency and Fermi velocity", "method": {"name": "r²SCAN", "program": "The DFT code and BoltzTraP2 26.3.1", "known_error": "In our tests on 28 metals, its plasma frequencies missed the measured ones by 13% in the median and were mostly too high, most of all in the magnets Fe and FeSn, at 1.7 and 2.6 times the measured."}, "notes": ["BoltzTraP2 interpolated the bands from 3112 irreducible k-points. The sums over the Fermi surface are at 300 K, without spin–orbit coupling. The plasma frequency is Drude's, unscreened. All electrons are taken to have one mean free path λ, which isn't calculated. Correlations that make electrons heavier are left out."], "structure": {"cell": {"a": 4.268, "c": 11.099}, "sites": [["Sr", "2a", 0, 0, 0], ["Mg", "4d", 0, 0.5, 0.25], ["Ni", "4e", 0, 0, 0.3968]], "relaxed_in": "r²SCAN", "starting_structure": "a calculated one from the Alexandria database"}, "values": {"plasma_frequency_eV": 4.38, "rms_fermi_velocity_1e5_m_per_s": 5.31, "resistivity_times_mean_free_path_1e-16_ohm_m2": 14.4, "lowest_plasma_frequency_eV": 3.83, "highest_plasma_frequency_eV": 5.31, "resistivity_times_mean_free_path_along_best_axis_1e-16_ohm_m2": 9.25, "resistivity_times_mean_free_path_along_worst_axis_1e-16_ohm_m2": 20.1}, "ground_state": {"method": "r²SCAN", "program": "dft", "energy_above_hull_meV_per_atom": 127, "magnetic_order": "none"}, "notes_on_the_results": {"notes": ["The plasma frequency is 3.83 eV in the ab plane and 5.31 along c, with a root mean square of 4.38. On their own k-mesh, these sums have 0.53 states per eV and atom at the Fermi level.", "The resistivity times λ is 20.1 × 10⁻¹⁶ Ω m² in the ab plane and 9.25 along c, with a harmonic mean of 14.4."]}, "run_times": {"this_property": ["r²SCAN single point with band energies, 6 runs (5 atoms, 512 k-points): from 10 s (bands at 89 k-points) to 38 s (bands at 320 k-points) on 4 vCPUs (Intel Xeon), summing to 2.2 min.", "r²SCAN single point with band energies, 4 runs (5 atoms, 512 k-points): from 6 s (bands at 444 k-points) to 15 s (bands at 1,556 k-points) on 16 vCPUs (AMD EPYC), summing to 40 s.", "BoltzTraP2, band interpolation and Boltzmann transport, 5 runs (5 atoms, 4 bands): from 6 s (89 irreducible k-points) to 70 s (3,112 irreducible k-points) on 4 vCPUs (AMD EPYC), summing to 1.8 min.", "Together these used 26 vCPU-minutes."]}}